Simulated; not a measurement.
{"formula": "CuSe2", "space_group": "C2/m", "property": "orbital make-up of the electronic states", "method": {"name": "r²SCAN, with Löwdin's projections of the states", "program": "our DFT code", "known_error": "In our tests on 61 crystals, our DFT code and VASP agreed within 0.05 eV on a centre and 1 point on a share nine times in ten, but another choice of orbitals often changes a share by 10 to 60% of itself, and typically moves a centre by 0.1 eV, or by 0.3 for an early metal's d and 0.7 for a metal's p."}, "notes": ["Our DFT code projects the states on free atoms' orbitals, made orthogonal by Löwdin's method, and our own script averages over energy, so counts and shares are approximate.", "A shell's centre is the mean energy of the middle 80% of its filled states, over all its element's atoms, and its marks are the means around their 10% and 90% points. Its count includes its share of the bonds, so a formally empty shell has one too.", "Energies are from the Fermi level, and states are counted down to −12 eV, or −17 for Se 4p. A shell may have gaps between its marks, so its centre is a mean and needn't be a level. Weight in a distant band can pull a mark far out, and the centre too.", "Densities of states are of both spins, and are converged to about 5%, except beside narrow peaks and in dips. Those at the Fermi level are averaged over about 0.1 eV, so beside a steep edge they take in its tail.", "The rest of the states lies in shells that aren't named, such as most elements' outer s, or in no orbital, as between the atoms. Most metals' empty p shells aren't projected on, so their neighbours' counts and shares take in part of that weight.", "These states are calculated without spin–orbit coupling, which would split Se 4p."], "caution": "The crystal's structure or ground state is in some doubt; see the notes after the results.", "values": {"filled_shells": {"Cu 3d": {"electrons_per_atom": 9.6, "centre_eV": -2.8, "lower_mark_eV": -4.1, "upper_mark_eV": -1.5}, "Se 4p": {"electrons_per_atom": 4.4, "centre_eV": -3.78, "lower_mark_eV": -6.6, "upper_mark_eV": -0.9}}, "states_at_the_fermi_level_per_eV_per_atom": 0.49, "mean_states_per_eV_per_atom_in_ranges_from_the_fermi_level": {"−1.5 to 0 eV": 0.56, "−0.3 to 0 eV": 0.55, "0 to 0.3 eV": 0.46, "0 to 1.5 eV": 0.26}, "shares_at_the_fermi_level_percent": {"Se 4p": 69, "Cu 3d": 25, "the rest": 5}, "states_at_the_fermi_level_per_eV_per_atom_of_its_element": {"Cu 3d": 0.37, "Se 4p": 0.51}}, "structure": {"cell": {"a": 20.544, "b": 3.677, "c": 4.907, "beta": 94.4}, "sites": [["Cu", "2a", 0, 0, 0], ["Cu", "4i", 0.3482, 0, 0.4651], ["Se", "4i", 0.1291, 0, 0.8497], ["Se", "4i", 0.1949, 0, 0.263], ["Se", "4i", 0.4666, 0, 0.6837]], "relaxed_in": "r²SCAN", "starting_structure": "a calculated one from the Alexandria database"}, "ground_state": {"method": "r²SCAN", "program": "our DFT code", "energy_above_hull_meV_per_atom": 19, "magnetic_order": "none"}, "notes_on_the_results": {"notes": ["Within 1.5 eV of the Fermi level the density of states, per eV and atom and averaged over about 0.1 eV, is highest (0.83) at the lower end of that range. Within 1.5 eV of the Fermi level it is lowest (0.12) at +1.10 eV.", "The remaining notes are on the crystal's structure and ground state.", "Another structure of this formula, a measured one (COD 4105298) in space group Pnnm, lies 16 meV per atom below the crystal."]}, "run_times": {"this_property": ["Our DFT code, r²SCAN single point with density of states (9 atoms, 700 k-points, 4,536-point k-mesh for the density of states): 2.5 min on 16 vCPUs (Intel Xeon)."]}}